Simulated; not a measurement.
{"formula": "Ce2ReAl3", "space_group": "P6_3/mmc", "property": "Bader charges", "method": {"name": "r²SCAN, with Bader's analysis of the density", "program": "our DFT code", "known_error": "In our tests on over 100 crystals, our DFT code's and VASP's mean charges of an element differed by 0.01 e in the median, and by about 0.3 e at most, in perchlorates, where our DFT code's match a calculation with all the electrons."}, "notes": ["Sites are numbered by element in the order of the structure's list, and are given only where an element's atoms differ by 0.05 e or more.", "A range is over the atoms of one site, which the magnetic order or its distortion makes unlike.", "A Bader charge is not an oxidation state: in a salt it's usually smaller, and in an alloy it also counts how the atoms share the space.", "Our own script averages the atoms' charges, and gives any maximum of the density on a bond between two like atoms of a non-metal or metalloid to those atoms.", "Electrons between the atoms, as in an electride, count as an atom's unless the density has a maximum there.", "The values leave out spin–orbit coupling.", "The remaining notes are on the crystal's structure and ground state.", "r²SCAN leaves the 4f electron of trivalent Ce at the Fermi level, which can make an insulator a metal. A partly filled 4f shell has several states in r²SCAN, and a calculation can end in one that is up to 0.1 eV per atom above the lowest.", "r²SCAN can give a metal moments that are too large, or that the real one lacks, and can choose the wrong order."], "caution": "The crystal's structure or ground state is in some doubt; see the notes after the results.", "structure": {"cell": {"a": 5.527, "c": 9.052}, "sites": [["Ce", "4f", "1/3", "2/3", 0.0484], ["Re", "2a", 0, 0, 0], ["Al", "6h", 0.8392, 0.6784, 0.25]], "relaxed_in": "r²SCAN", "starting_structure": "a calculated one from the Alexandria database"}, "values": {"mean_charges_e": {"Ce": 1.12, "Re": -3.17, "Al": 0.31}, "charges_of_unlike_sites_e": {"Al": {"from": 0.27, "to": 0.37}}, "mean_basin_volumes_Å3": {"Ce": 20.8, "Re": 32.2, "Al": 15.3}}, "ground_state": {"method": "r²SCAN", "program": "our DFT code", "energy_above_hull_meV_per_atom": 0, "magnetic_order": "antiferromagnetic", "kind_of_order_is_decided_in_this_method": false}, "notes_on_the_results": {"notes": ["The remaining notes are on the crystal's structure and ground state.", "The magnetic order is undecided, since the lowest states are too close to rank with confidence.", "In its magnetic order, a distortion strains the crystal by up to 0.7% and shifts atoms by up to 0.06 Å, which is averaged out in the structure that is given."]}, "run_times": {"this_property": ["Our DFT code, r²SCAN single point with Bader charges (24 atoms, 300 k-points, spin-polarised): 8.2 min on 16 vCPUs (Intel Xeon)."]}}